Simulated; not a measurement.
{"material": "amorphous Zn₀.₈Ta₀.₂O₁.₃ on Si", "family": "amorphous insulators on silicon, germanium and other cubic channels", "design": {"channel": "Si", "host": "Zn", "guest": "Ta", "share": 0.2, "nitrogen": 0}, "what": "one cell of amorphous Zn₀.₈Ta₀.₂O₁.₃", "formula": "Ta10Zn40O65", "method": "Quenched from the melt with the learned potential PET-MAD, which also gave the vibrations, and relaxed with its cell in r²SCAN (our DFT code). The gap with vibrations is from one snapshot, so its difference from the gap at rest is noisy. A gap is at Γ. It passes over one filled level for every 20 anions, and up to as many empty ones that are spread over fewer than ten atoms. The optical permittivity is from r²SCAN in VASP.", "check_against_measurements": {"summary": "This method failed its check, against internal photoemission from one group on 12 channels and photoemission from seven groups on silicon. Between channels, a change in the insulator's conduction edge over the channel's valence edge was 0.68 eV off (root mean square), where 0.5 was allowed and predicting no change gives 0.70. A change of insulator was 0.69 eV off for electrons, against 0.64, and 0.87 for holes, against 0.92. Without silica, both were about twice as far off as predicting no change. Against internal photoemission, the conduction edges of insulators other than silica lay 0.5 eV too low on silicon, on average, and 0.5 eV too high on germanium. Barriers for holes were 0.7 eV too high on average, and Al₂O₃'s and HfO₂'s on silicon 0.9 to 2.3 eV too high. Nine of the alloy channels weren't compared, SiGe among them. The channel's gap, which the barrier for electrons subtracts, is unchecked, as are the density, the permittivity and the bonds.", "properties": {}}, "caveats": ["By our own rule, a cell is partly crystallised if its cations' strongest Bragg peak is over half a perfect crystal's. Glassy ones have 0.15 to 0.4 of it, and some lie between.", "The hybrid's gaps of these glasses can miss those of real films by about 2 eV either way. Silica's is 9.9 eV against a measured 8.9 (Afanas'ev and Stesmans, 2000)."], "quench_ps": 15.0, "partly_crystallised": false, "density_g_cm3": 6.322, "optical_permittivity_zz": 4.002, "gap_ev": {"r2scan": 2.501, "hse06": 3.724, "dielectric_dependent_pbe0": 4.457, "dielectric_dependent_pbe0_with_vibrations": 4.365}, "cations": {"Ta": {"anions_around": 5.5, "median_bond_angstrom": 1.958}, "Zn": {"anions_around": 4.1, "median_bond_angstrom": 1.983}}, "largest_force_left_ev_angstrom": 0.062, "structure_from_learned_potential": {"lattice_angstrom": [[11.316, 0.0, 0.0], [0.0, 11.316, 0.0], [0.0, 0.0, 11.316]], "sites_fractional": [["Zn", 0.5878, 0.5935, 0.36], ["Zn", 0.3572, 0.5835, 0.2801], ["Ta", 0.6209, 0.9953, 0.0287], ["Ta", 0.4821, 0.8446, 0.4416], ["Zn", 0.2572, 0.8916, 0.9615], ["O", 0.5748, 0.2746, 0.5676], ["O", 0.3483, 0.287, 0.9957], ["O", 0.1977, 0.5937, 0.3215], ["Zn", 0.5186, 0.2566, 0.0167], ["Zn", 0.8647, 0.7749, 0.556], ["O", 0.5643, 0.6933, 0.499], ["O", 0.3023, 0.3849, 0.6104], ["Zn", 0.1947, 0.9164, 0.4875], ["O", 0.9542, 0.727, 0.7123], ["O", 0.5031, 0.9424, 0.1225], ["O", 0.2459, 0.0606, 0.0029], ["O", 0.7052, 0.7866, 0.6805], ["O", 0.8565, 0.7055, 0.9655], ["O", 0.5931, 0.3971, 0.9723], ["Ta", 0.7601, 0.9258, 0.7548], ["O", 0.7781, 0.6039, 0.5524], ["Zn", 0.2097, 0.1799, 0.4002], ["Ta", 0.9043, 0.5299, 0.4749], ["Zn", 0.4532, 0.7792, 0.1407], ["Zn", 0.7329, 0.7851, 0.2697], ["Zn", 0.12, 0.4385, 0.2845], ["Zn", 0.4954, 0.7896, 0.8695], ["O", 0.62, 0.8879, 0.3574], ["O", 0.1387, 0.0786, 0.5253], ["Ta", 0.2518, 0.4404, 0.019], ["O", 0.9803, 0.0178, 0.0934], ["Zn", 0.4781, 0.1138, 0.3393], ["Zn", 0.6727, 0.2174, 0.2163], ["O", 0.8504, 0.482, 0.0724], ["O", 0.9942, 0.7431, 0.1584], ["O", 0.5131, 0.4917, 0.6254], ["O", 0.9234, 0.0731, 0.3566], ["Zn", 0.1622, 0.7035, 0.168], ["O", 0.6417, 0.8925, 0.8895], ["Zn", 0.9742, 0.6011, 0.0401], ["O", 0.3375, 0.1379, 0.7284], ["Zn", 0.8902, 0.1676, 0.0965], ["O", 0.3938, 0.4993, 0.1325], ["Zn", 0.189, 0.6616, 0.4817], ["Zn", 0.9632, 0.0587, 0.5285], ["O", 0.9561, 0.5066, 0.3044], ["O", 0.3606, 0.8789, 0.8192], ["O", 0.1442, 0.5664, 0.0589], ["O", 0.7213, 0.1184, 0.0862], ["Zn", 0.9128, 0.8607, 0.0508], ["Zn", 0.4971, 0.5323, 0.988], ["O", 0.2838, 0.8152, 0.1188], ["O", 0.8644, 0.2829, 0.2219], ["O", 0.465, 0.7133, 0.296], ["O", 0.8301, 0.3274, 0.7931], ["O", 0.8436, 0.84, 0.3948], ["Zn", 0.8495, 0.6341, 0.8122], ["Zn", 0.7034, 0.7211, 0.0189], ["O", 0.8578, 0.1973, 0.5427], ["O", 0.5033, 0.9246, 0.5828], ["O", 0.6529, 0.1341, 0.3631], ["O", 0.3899, 0.9683, 0.361], ["O", 0.5245, 0.1024, 0.9408], ["O", 0.8957, 0.9405, 0.6387], ["O", 0.0761, 0.0409, 0.7992], ["Zn", 0.2836, 0.1941, 0.1338], ["Zn", 0.7108, 0.2575, 0.4705], ["O", 0.1508, 0.8624, 0.6503], ["Zn", 0.0459, 0.0166, 0.2525], ["Zn", 0.3436, 0.5135, 0.7278], ["Zn", 0.0687, 0.5943, 0.7162], ["O", 0.4678, 0.4625, 0.3846], ["O", 0.802, 0.4, 0.4192], ["O", 0.3737, 0.2333, 0.4276], ["Zn", 0.4742, 0.3774, 0.2247], ["O", 0.2007, 0.3547, 0.162], ["O", 0.9781, 0.5119, 0.84], ["Ta", 0.0003, 0.3404, 0.8384], ["Zn", 0.3491, 0.1447, 0.8938], ["Zn", 0.7631, 0.9987, 0.3733], ["Zn", 0.3072, 0.7728, 0.6834], ["O", 0.1114, 0.8163, 0.9014], ["O", 0.5384, 0.6974, 0.0107], ["O", 0.6485, 0.3876, 0.2219], ["Zn", 0.4225, 0.0025, 0.7004], ["O", 0.0057, 0.6737, 0.4665], ["O", 0.7371, 0.8677, 0.113], ["O", 0.6968, 0.0718, 0.7275], ["O", 0.3516, 0.5189, 0.8955], ["O", 0.0969, 0.3146, 0.41], ["O", 0.6977, 0.565, 0.7848], ["O", 0.477, 0.6919, 0.7319], ["Zn", 0.1353, 0.3586, 0.5718], ["Ta", 0.0373, 0.8785, 0.7711], ["Ta", 0.8063, 0.4511, 0.2243], ["Zn", 0.1753, 0.1255, 0.6883], ["O", 0.1289, 0.8805, 0.3327], ["O", 0.978, 0.2294, 0.9609], ["O", 0.2021, 0.1005, 0.2497], ["O", 0.881, 0.9227, 0.8687], ["O", 0.0024, 0.472, 0.591], ["O", 0.7308, 0.609, 0.2714], ["O", 0.069, 0.2699, 0.7058], ["Zn", 0.2726, 0.9411, 0.2367], ["Ta", 0.4436, 0.3568, 0.5197], ["O", 0.2223, 0.6178, 0.6549], ["O", 0.1537, 0.3782, 0.901], ["Ta", 0.6074, 0.6285, 0.6518], ["Zn", 0.9367, 0.2484, 0.3809], ["Zn", 0.7886, 0.2043, 0.6928], ["Zn", 0.7104, 0.4134, 0.8649], ["Zn", 0.0809, 0.0836, 0.9666], ["Zn", 0.9885, 0.7771, 0.3247], ["O", 0.4719, 0.211, 0.1899], ["O", 0.3177, 0.7836, 0.4995]]}, "structure_after_r2scan": {"lattice_angstrom": [[11.12, -0.047, -0.004], [-0.047, 11.47, 0.059], [-0.004, 0.059, 11.253]], "sites_fractional": [["Zn", 0.5886, 0.5907, 0.3674], ["Zn", 0.3587, 0.5834, 0.277], ["Ta", 0.6221, 0.9939, 0.0302], ["Ta", 0.4832, 0.8421, 0.4439], ["Zn", 0.2595, 0.8935, 0.961], ["O", 0.5898, 0.2789, 0.5817], ["O", 0.3442, 0.2859, 0.9899], ["O", 0.1978, 0.5921, 0.3206], ["Zn", 0.5181, 0.2575, 0.0087], ["Zn", 0.8696, 0.7763, 0.5549], ["O", 0.5653, 0.6928, 0.5029], ["O", 0.3039, 0.3846, 0.6114], ["Zn", 0.195, 0.9196, 0.487], ["O", 0.9589, 0.7294, 0.7092], ["O", 0.5, 0.9448, 0.1242], ["O", 0.2467, 0.0591, 0.0029], ["O", 0.7071, 0.785, 0.6844], ["O", 0.8581, 0.7069, 0.963], ["O", 0.5947, 0.3971, 0.9763], ["Ta", 0.7567, 0.9288, 0.751], ["O", 0.777, 0.5995, 0.557], ["Zn", 0.2127, 0.1808, 0.4002], ["Ta", 0.9029, 0.5307, 0.4722], ["Zn", 0.4568, 0.7807, 0.1429], ["Zn", 0.7338, 0.7804, 0.2708], ["Zn", 0.1201, 0.4383, 0.2803], ["Zn", 0.493, 0.7866, 0.8712], ["O", 0.6213, 0.8863, 0.3542], ["O", 0.1388, 0.0801, 0.525], ["Ta", 0.248, 0.4374, 0.0146], ["O", 0.9808, 0.0186, 0.0945], ["Zn", 0.4734, 0.1108, 0.3411], ["Zn", 0.6608, 0.2134, 0.2114], ["O", 0.8373, 0.48, 0.0598], ["O", 0.9949, 0.7419, 0.156], ["O", 0.5145, 0.4905, 0.6304], ["O", 0.9202, 0.0774, 0.36], ["Zn", 0.164, 0.7, 0.1629], ["O", 0.6406, 0.8923, 0.8912], ["Zn", 0.9715, 0.6014, 0.0376], ["O", 0.3498, 0.1396, 0.724], ["Zn", 0.8926, 0.1684, 0.0974], ["O", 0.3924, 0.4957, 0.1339], ["Zn", 0.1909, 0.6597, 0.4806], ["Zn", 0.959, 0.0713, 0.5371], ["O", 0.9558, 0.5084, 0.2986], ["O", 0.364, 0.8825, 0.8176], ["O", 0.1407, 0.5629, 0.0588], ["O", 0.723, 0.1158, 0.0897], ["Zn", 0.9171, 0.8612, 0.0486], ["Zn", 0.5004, 0.5314, 0.9904], ["O", 0.2846, 0.8149, 0.1182], ["O", 0.8733, 0.2889, 0.217], ["O", 0.4684, 0.7103, 0.2971], ["O", 0.8188, 0.3246, 0.7967], ["O", 0.8458, 0.8387, 0.3943], ["Zn", 0.8485, 0.6411, 0.807], ["Zn", 0.7031, 0.727, 0.0147], ["O", 0.851, 0.2032, 0.5503], ["O", 0.5077, 0.9222, 0.5831], ["O", 0.6503, 0.1324, 0.3626], ["O", 0.3885, 0.9651, 0.3638], ["O", 0.5269, 0.1027, 0.9407], ["O", 0.895, 0.9419, 0.6372], ["O", 0.0823, 0.0402, 0.7961], ["Zn", 0.281, 0.1931, 0.1307], ["Zn", 0.7117, 0.2577, 0.4589], ["O", 0.1551, 0.8645, 0.65], ["Zn", 0.044, 0.019, 0.2567], ["Zn", 0.3442, 0.5141, 0.728], ["Zn", 0.0675, 0.5907, 0.7162], ["O", 0.4707, 0.4559, 0.3907], ["O", 0.8029, 0.4004, 0.4153], ["O", 0.3811, 0.2297, 0.438], ["Zn", 0.4707, 0.3757, 0.2274], ["O", 0.1964, 0.3508, 0.1581], ["O", 0.9685, 0.5077, 0.8338], ["Ta", 0.992, 0.3362, 0.8297], ["Zn", 0.3487, 0.1424, 0.8912], ["Zn", 0.7624, 0.9963, 0.3721], ["Zn", 0.3091, 0.7736, 0.6827], ["O", 0.1091, 0.8191, 0.9044], ["O", 0.5366, 0.6961, 0.0125], ["O", 0.6486, 0.3817, 0.2268], ["Zn", 0.4422, 0.0064, 0.7073], ["O", 0.006, 0.6715, 0.4634], ["O", 0.7378, 0.8672, 0.1138], ["O", 0.6823, 0.0681, 0.7237], ["O", 0.3521, 0.5187, 0.8967], ["O", 0.0998, 0.314, 0.4072], ["O", 0.6938, 0.568, 0.797], ["O", 0.4736, 0.691, 0.7328], ["Zn", 0.135, 0.3576, 0.5692], ["Ta", 0.039, 0.8811, 0.7705], ["Ta", 0.8059, 0.4486, 0.2199], ["Zn", 0.1837, 0.1273, 0.6854], ["O", 0.1284, 0.8835, 0.3327], ["O", 0.9779, 0.2272, 0.9559], ["O", 0.2053, 0.0996, 0.2512], ["O", 0.8803, 0.9253, 0.8664], ["O", 0.0033, 0.4709, 0.5871], ["O", 0.7318, 0.6046, 0.273], ["O", 0.0693, 0.266, 0.7024], ["Zn", 0.2728, 0.9405, 0.2342], ["Ta", 0.4496, 0.3535, 0.5284], ["O", 0.2229, 0.6177, 0.6548], ["O", 0.147, 0.3834, 0.8952], ["Ta", 0.6088, 0.6267, 0.658], ["Zn", 0.9369, 0.249, 0.3812], ["Zn", 0.7414, 0.2221, 0.6874], ["Zn", 0.7387, 0.4314, 0.9008], ["Zn", 0.0796, 0.0836, 0.9637], ["Zn", 0.9913, 0.7758, 0.3221], ["O", 0.4685, 0.2116, 0.191], ["O", 0.3181, 0.7814, 0.4978]]}, "run_times": ["r²SCAN and HSE06 on the channel's crystal in our DFT code (8 atoms): 26 s on 16 vCPUs (Intel Xeon).", "melt, quench and vibrations of the glass with PET-MAD, 6 runs (115 atoms): 2,824 to 3,117 s each on 4 vCPUs (AMD EPYC).", "r²SCAN relaxation of the glass in our DFT code, 6 runs (115 atoms): 147 to 1,244 s each on 16 vCPUs (AMD EPYC, Intel Xeon).", "levels of the glass in our DFT code, once with HSE06 and twice with dielectric-dependent PBE0, 6 runs (115 atoms): 307 to 850 s each on 16 vCPUs (AMD EPYC, Intel Xeon).", "melt and quench of the insulator on the channel with PET-MAD, 10 runs (242 atoms): 612 to 1,762 s each on 16 vCPUs (AMD EPYC, Intel Xeon).", "r²SCAN relaxation of the stack in our DFT code, 10 runs (242 atoms): 184 to 852 s each on 16 vCPUs (AMD EPYC, Intel Xeon)."]}